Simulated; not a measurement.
{"formula": "La6RuAg5", "space_group": "Cmmm", "property": "optical response and colour of a metal", "method": {"name": "r²SCAN", "program": "dft", "known_error": "In our tests on 21 metals, its reflectance near 633 nm missed the measured one by 4 percentage points in the median, but by 19 to 28 in copper, TiN and AuAl₂, and in an earlier test by 38 in VN."}, "notes": ["The spectrum is that of independent particles, without local fields or spin–orbit coupling. The free electrons' damping isn't calculated, but taken as 0.1 eV. The transitions between bands are smeared by 0.1 eV, and their lifetimes, which would smooth peaks and dips, are left out.", "A reflectance is a flat surface's at normal incidence, and the colour is that of its mirror reflection in daylight. They and ε are means over polarisations. The film is free-standing and has that mean ε, and the sunlight is AM1.5G. The sphere is far smaller than the wavelength, and a value for a range is a mean over photon energy. The dip is the lowest clear local minimum from 390 to 750 nm, and its place is only rough.", "r²SCAN puts the filled d bands of Ag too high, so any transitions from them begin too low, in a true metal by some tenths of an eV. r²SCAN misplaces the f levels of La, so the transitions from or to them are unreliable.", "The lowest plasmon is taken as the first energy at which ε₁ rises through zero with an ε₂ under 2, or under 5 if that zero is sharp. The strongest peak of energy loss can lie far higher. Over 8 eV ε₁ often grazes zero, so the plasmon can be many eV wide, and another zero could have counted. Its energy hasn't been tested against measurement."], "values": {"unscreened_plasma_energy_of_free_electrons_eV": 3.58, "least_unscreened_plasma_energy_over_polarisations_eV": 3.33, "polarisation_of_plasmon_and_onset": "along a", "lowest_plasmon_eV": 10.71, "interband_onset_eV": null, "reflectance_percent": {"450 nm": 48, "550 nm": 58, "633 nm": 51, "650 nm": 51}, "permittivity_at_633_nm": {"ε1": 0.09, "ε2": 17}, "dip_in_reflectance": {"wavelength_nm": 620, "reflectance_percent": 51}, "interband_ε2": {"0.5 eV": 67, "0.75 eV": 37, "1 eV": 19, "1.25 eV": 15, "1.5 eV": 16, "2 eV": 17, "3 eV": 10, "5 eV": 5.9}, "colour_CIELAB": {"L*": 79, "a*": -7, "b*": 6, "C*": 9}, "sunlight_absorbed_by_an_opaque_piece_percent": 42, "daylight_through_a_10_nm_film_percent": 26, "width_of_hyperbolic_range_eV": 0.0, "absorption_of_a_small_sphere_in_water_um2_per_um3": {"400 to 700 nm": 20, "700 to 1350 nm": 7.7}, "mean_interband_ε2_from_800_to_2500_nm": 27}, "structure": {"cell": {"a": 5.29, "b": 15.972, "c": 7.583}, "sites": [["La", "4k", 0, 0, 0.2288], ["La", "8n", 0, 0.3462, 0.24], ["Ru", "2b", 0.5, 0, 0], ["Ag", "2c", 0.5, 0, 0.5], ["Ag", "4i", 0, 0.1836, 0], ["Ag", "4j", 0, 0.1711, 0.5]], "relaxed_in": "r²SCAN", "starting_structure": "a calculated one from the Alexandria database"}, "ground_state": {"method": "r²SCAN", "program": "dft", "energy_above_hull_meV_per_atom": 34, "magnetic_order": "none"}, "notes_on_the_results": {"notes": ["The free electrons' plasma energy is 3.58 eV (3.9 along a, 3.5 along b and 3.3 along c). The plasmon is given for light polarised along a, where the crystal conducts best. That polarisation's ε₁ first rises through zero at 2.06 eV, but with an ε₂ of 16 that is too damped to count as a plasmon. The lowest zero that is sharp, or has little loss, is the plasmon at 10.71 eV.", "For light polarised along a, the ε₂ of the transitions between bands is already over 1 at 0.3 eV, the lowest energy that is looked at, so no onset is given. A clear window, in which it stays under 1 just above the plasmon, is looked for only where the plasmon lies under 5 eV.", "At 633 nm, by axis, ε is −1.0 + 16i along a, −0.33 + 17i along b and 1.6 + 17i along c.", "The absorption of a small sphere of it in water has no strong, clear peak between 0.5 and 5 eV, but rises to 73 μm² per μm³ by 5 eV. The sphere's plasmon needs ε₁ near −3.5 and a small ε₂.", "From 1.50 eV to 2.05 eV, ε₁ is negative for one polarisation and positive for another. But to count as hyperbolic it has to be larger in size than ε₂ in both, and no such range is 0.05 eV wide. Within that stretch it comes nearest at 1.93 eV, where ε is −1.3 + 16i along a, −0.57 + 17i along b and 1.5 + 17i along c."]}, "run_times": {"this_property": ["r²SCAN single point with independent-particle optics (12 atoms, 192 k-points, 96-point k-mesh for the optics, 256 bands, k·p interpolation between the k-points): 3.9 min on 4 vCPUs (AMD EPYC)."]}}